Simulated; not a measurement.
{"formula": "Ag2Mo3Te3O16", "space_group": "C2", "property": "dielectric response", "method": {"name": "r²SCAN perturbation theory, at 0 K", "program": "dft"}, "notes": ["The indices and the reflectance, at normal incidence, hold well below the gap and above the vibrations, and the polarisability is by Clausius and Mossotti's relation. A single permittivity is a mean over directions, and the single index and the reflectance follow from the mean electronic permittivity. The principal indices are listed lowest first, and the birefringence is their spread.", "Tensors have x along a and y in the plane of a and b, and a Born tensor is that of the atom at its site's listed position, with a row for each direction of the field. An element's sites are numbered in the structure's order.", "The listed frequencies are harmonic, at Γ and transverse, with each degenerate set given once, and a negative one is imaginary. Stability away from Γ wasn't calculated.", "The values leave out spin–orbit coupling.", "The remaining notes are on the crystal's structure and ground state.", "r²SCAN puts Cu's and Ag's filled d levels too high, so such a compound's gap is typically 0.8 to 1.5 eV too narrow, and can close."], "caution": "Some of these results are doubtful; see the notes after them.", "structure": {"cell": {"a": 10.342, "b": 11.291, "c": 7.426, "beta": 127.8}, "sites": [["Ag", "2a", 0, 0, 0], ["Ag", "2b", 0, 0.4382, 0.5], ["Mo", "2a", 0, 0.5311, 0], ["Mo", "4c", 0.2258, 0.6935, 0.4706], ["Te", "2b", 0, 0.942, 0.5], ["Te", "4c", 0.2256, 0.7764, 1.0007], ["O", "4c", 0.0297, 0.6843, 0.8385], ["O", "4c", 0.0547, 0.4366, 0.8721], ["O", "4c", 0.0649, 0.2036, 0.3521], ["O", "4c", 0.1077, 0.9186, 0.8387], ["O", "4c", 0.161, 0.8304, 0.5577], ["O", "4c", 0.1973, 0.5911, 0.6166], ["O", "4c", 0.2141, 0.5794, 0.2598], ["O", "4c", 0.2323, 0.8232, 0.246]], "relaxed_in": "r²SCAN", "starting_structure": "a measured one from the Crystallography Open Database"}, "values": {"static_permittivity": null, "electronic_permittivity": 4.81, "ionic_permittivity": null, "refractive_index": 2.19, "principal_refractive_indices": [2.136, 2.176, 2.262], "birefringence": 0.126, "reflectance_below_the_gap": 0.139, "electronic_polarisability_Å3_per_formula_unit": 45.7, "static_permittivity_tensor": null, "electronic_permittivity_tensor": [[4.9, 0, -0.19], [0, 4.56, 0], [-0.19, 0, 4.96]], "born_charges_e": [{"site": "Ag1", "mean": 1.34, "tensor": [[1.25, 0, -0.01], [0, 1.39, 0], [-0.04, 0, 1.38]]}, {"site": "Ag2", "mean": 1.37, "tensor": [[1.25, 0, 0.16], [0, 1.43, 0], [0.3, 0, 1.41]]}, {"site": "Mo1", "mean": 5.58, "tensor": [[5.14, 0, -1.27], [0, 5.33, 0], [1.08, 0, 6.28]]}, {"site": "Mo2", "mean": 5.63, "tensor": [[5.89, -0.09, -0.43], [-0.66, 5.39, 0.43], [-0.92, 0.57, 5.61]]}, {"site": "Te1", "mean": 5.1, "tensor": [[4.86, 0, 0.3], [0, 4.23, 0], [-0.37, 0, 6.2]]}, {"site": "Te2", "mean": 3.96, "tensor": [[4.05, 1.4, 0.5], [1.28, 3.65, 0.54], [0.27, -0.39, 4.19]]}, {"site": "O1", "mean": -2.22, "tensor": [[-2.48, -1.0, -0.79], [-1.52, -1.95, -0.48], [-0.83, 0.01, -2.22]]}, {"site": "O2", "mean": -2.0, "tensor": [[-2.43, 1.73, 0.63], [1.59, -2.17, -0.45], [0.39, -0.44, -1.4]]}, {"site": "O3", "mean": -1.8, "tensor": [[-2.64, 0.15, -1.37], [0.17, -0.91, 0.3], [-1.4, 0.26, -1.87]]}, {"site": "O4", "mean": -2.01, "tensor": [[-1.17, -0.27, 0.43], [0.24, -1.81, 0.28], [0.05, 1.4, -3.05]]}, {"site": "O5", "mean": -2.31, "tensor": [[-2.7, 2.23, 0.53], [1.6, -2.81, -0.41], [0.66, -0.43, -1.42]]}, {"site": "O6", "mean": -1.49, "tensor": [[-1.29, -0.64, 0.48], [-0.44, -1.73, 0.54], [0.84, 0.86, -1.45]]}, {"site": "O7", "mean": -2.43, "tensor": [[-1.66, 0.46, -0.31], [0.34, -2.22, -1.11], [-0.65, -1.27, -3.41]]}, {"site": "O8", "mean": -2.03, "tensor": [[-1.84, -0.58, 0.73], [-0.49, -1.62, 0.12], [1.11, 0.03, -2.63]]}], "infrared_active_frequencies_cm-1": [-28, 48, 51, 60, 61, 64, 85, 93, 94, 108, 110, 113, 118, 124, 136, 140, 152, 155, 156, 175, 180, 188, 203, 207, 217, 219, 222, 231, 235, 248, 254, 267, 278, 284, 290, 298, 300, 321, 322, 346, 356, 357, 362, 371, 385, 385, 408, 441, 450, 480, 491, 496, 501, 562, 581, 630, 656, 659, 679, 702, 737, 749, 775, 830, 863, 870, 884, 933, 935], "permittivity_that_each_adds": null, "other_optical_frequencies_cm-1": [], "highest_polar_longitudinal_frequency_cm-1": 950}, "ground_state": {"method": "r²SCAN", "program": "dft", "energy_above_hull_meV_per_atom": 8, "magnetic_order": "none"}, "notes_on_the_results": {"notes": ["The static permittivity is too unsure to count as a result. A vibration at Γ is imaginary, at 28i cm⁻¹, so in r²SCAN the crystal would distort, unless zero-point motion or heat holds it. The ions' response holds only at a minimum. Moving the atoms along the vibration at 28i cm⁻¹ would lower the space group to P1. From the electrons and the real vibrations alone, the static permittivity would be 11.8 along b, and from 11.2 to 15.0 in the plane of a and c, with a mean of 12.7. That leaves out a polar vibration that came out imaginary or at zero, so a real crystal's value may be far higher for a field along that vibration's dipole.", "The lowest optical vibration's kinetic energy is 76% Ag and 14% O, and the highest one's 91% O.", "By site, the lowest vibration's kinetic energy is 74% Ag1."], "on_the_method": {"known_error": "In our tests against measurements, in r²SCAN, electronic permittivities under 5, in transition metals' compounds, were typically 10% off (4 crystals)."}}, "run_times": {"this_property": ["r²SCAN DFPT Γ-point phonons, permittivity and Born charges with their ground state (24 atoms, 48 k-points, further k-points of its own for the field's response): 2.0 min on 16 vCPUs (AMD EPYC).", "r²SCAN DFPT Γ-point phonons with their ground state (24 atoms, 168 k-points): 5.2 min on 16 vCPUs (AMD EPYC).", "Together these used 1.9 vCPU-hours."]}}